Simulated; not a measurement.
{"formula": "NaLiTlF5", "space_group": "C2/c", "property": "refractive index and optical absorption", "method": {"name": "r²SCAN by independent particles, moved to HSE06's gap, without excitons, local fields, phonons or spin–orbit coupling", "program": "dft", "known_error": "In our tests on 54 crystals with direct gaps over 1.2 eV, it missed the refractive index measured below the gap by 3% on average, while Abbe numbers were about a quarter too high, and absorption near the edge was often only half the measured."}, "notes": ["If p, d or f levels of Tl form a band edge, spin–orbit coupling mixes them, which can brighten a weak or forbidden transition, though not one that parity forbids, and can shrink the spread between polarisations.", "The onsets rest on HSE06's gap, which is too narrow in such halides, and leave out excitons, which lower a real edge and so take back part of that error. In our tests on five, that gap lay from 1.5 eV under the measured edge of absorption to 0.3 above it.", "The remaining notes are on the crystal's structure and ground state.", "The gap of a halide in r²SCAN is typically 25 to 35% too narrow, by our tests."], "structure": {"cell": {"a": 6.752, "b": 9.407, "c": 7.82, "beta": 112.34}, "sites": [["Na", "4e", 0, 0.3573, 0.25], ["Li", "4e", 0, 0.687, 0.25], ["Tl", "4a", 0, 0, 0], ["F", "4e", 0, 0.1119, 0.25], ["F", "8f", 0.1394, 0.1899, 0.6495], ["F", "8f", 0.1709, 0.4401, 0.926]], "relaxed_in": "r²SCAN", "starting_structure": "a calculated one from the Alexandria database"}, "values": {"refractive_index_at_long_wavelengths": 1.47, "electronic_permittivity": 2.17, "refractive_index_at_589_nm": 1.49, "refractive_index_at_589_nm_by_polarisation": {"at 7° from c": 1.47, "along b": 1.48, "nearly perpendicular to the bc plane": 1.51}, "birefringence_at_long_wavelengths": 0.034, "birefringence_at_589_nm": 0.036, "abbe_number": 46, "onset_of_direct_absorption_at_1_per_μm_eV": 5.75, "onset_above_band_gap_eV": 0.6, "onset_of_direct_absorption_at_10_per_μm_eV": 6.13, "direct_absorption_at_589_nm_per_μm": 0, "efficiency_of_an_ideal_solar_cell_0.5_μm_thick_by_direct_absorption_percent": 0.0}, "ground_state": {"method": "r²SCAN", "program": "dft", "energy_above_hull_meV_per_atom": 44, "magnetic_order": "none"}, "notes_on_the_results": {"notes": ["Every transition is moved up by 1.28 eV, which makes the least direct gap 5.22 eV, as in HSE06. The band gap in HSE06 is 5.15 eV, and without phonons nothing is absorbed between the two.", "The transition across r²SCAN's least direct gap, at Γ, is forbidden or nearly so: its Kane energy 2|p|²/m is under 0.01 eV. The first transition at that point whose mean Kane energy is 1 eV or more lies 0.87 eV higher.", "Direct absorption that is under 1 per μm, but can still matter in a thick piece, begins at the least direct gap of 5.22 eV.", "Some polarisation reaches 1 per μm at 5.73 eV, and at 5.84 eV all of them do, a spread of 0.10 eV. The first polarisation lies at 18° from c and the last at 37° from a, 87° apart.", "Up to 12 eV, the mean ε₂, smoothed by 0.1 eV, has peaks of 1.6 at 7.0 eV, 1.8 at 8.3 eV and 1.2 at 11.6 eV."]}, "run_times": {"this_property": ["HSE06 single point with band energies (16 atoms, 24 k-points, bands at 2 k-points): 9 s on 16 vCPUs (AMD EPYC).", "r²SCAN single point with independent-particle optics (16 atoms, 84 k-points, 110 bands, k·p interpolation between the k-points): 33 s on 4 vCPUs (AMD EPYC).", "r²SCAN single point with independent-particle optics (16 atoms, 84 k-points, 1 k-point for the optics, 29 empty bands): 18 s on 4 vCPUs (AMD EPYC).", "Together these used 5.8 vCPU-minutes."]}}